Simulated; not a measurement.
{"formula": "Na2ZnCl4", "space_group": "Pnma", "property": "effective masses", "method": {"name": "r²SCAN without spin–orbit coupling or phonons, as the bare bands' conductivity masses, averaged over each edge's carriers at 300 K", "program": "Our DFT code and BoltzTraP2 26.3.1", "known_error": "We have no test on bands as narrow as its holes', whose masses depend strongly on the functional, and whose real carriers often hop as small polarons, while in our tests the electrons' masses of 12 semiconductors were 8% off HSE06's."}, "notes": ["A carrier's mass is the harmonic mean over directions.", "The distance to the next band is the least at one k-point, among the states within 0.1 eV of the edge.", "The remaining notes are on the crystal's structure and ground state.", "The gap of a halide in r²SCAN is typically 25 to 35% too narrow, by our tests."], "caution": "The crystal's structure or ground state is in some doubt; see the notes after the results.", "values": {"electron_mass_mₑ": 0.48, "electron_masses_by_direction_mₑ": {"along c": 0.45, "along b": 0.48, "along a": 0.51}, "electron_density_of_states_mass_mₑ": 0.47, "effective_density_of_conduction_states_at_300_K_per_cm3": 8.1e+18, "conduction_bottom_at": "Γ", "distance_to_the_next_conduction_band_eV": 0.61, "hole_mass_mₑ": 3.7, "hole_masses_by_direction_mₑ": {"along a": 3.3, "along b": 3.9, "along c": 4.1}, "hole_density_of_states_mass_mₑ": 4.4, "effective_density_of_valence_states_at_300_K_per_cm3": 2.3e+20, "valence_top_at": "Γ", "distance_to_the_next_valence_band_eV": 0.0}, "structure": {"cell": {"a": 13.672, "b": 8.025, "c": 6.385}, "sites": [["Na", "4a", 0, 0, 0], ["Na", "4c", 0.23, 0.25, 0.4912], ["Zn", "4c", 0.4085, 0.25, 0.9116], ["Cl", "4c", 0.0623, 0.25, 0.7322], ["Cl", "4c", 0.4085, 0.25, 0.2626], ["Cl", "8d", 0.1656, 0.5255, 0.2595]], "relaxed_in": "r²SCAN", "starting_structure": "a calculated one from the Materials Project"}, "ground_state": {"method": "r²SCAN", "program": "our DFT code", "energy_above_hull_meV_per_atom": 0, "magnetic_order": "none"}, "notes_on_the_results": {"notes": ["The remaining notes are on the crystal's structure and ground state.", "Only estimates put some other structures of this formula higher, so one may still be lower. They rest partly on a stored DFT result in ABINIT's r²SCAN, shifted by a fit to the scale of our DFT code's r²SCAN, and partly on structures that a learned potential relaxed, and DFT didn't."]}, "run_times": {"this_property": ["Our DFT code, r²SCAN single point with band energies, 6 runs (28 atoms, 18 k-points): from 15 s (bands at 28 k-points) to 61 s (bands at 320 k-points) on 16 vCPUs (AMD EPYC), summing to 3.8 min.", "BoltzTraP2, band interpolation and Boltzmann transport (28 atoms, 19 bands, 364 irreducible k-points): 25 s on 4 vCPUs (AMD EPYC).", "Together these used 63 vCPU-minutes."]}}